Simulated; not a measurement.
{"formula": "LaNiRhSnP", "space_group": "P4/nmm", "property": "relaxed structure and formation energy", "method": {"name": "r²SCAN", "program": "dft", "known_error": "On compounds other than oxides and halides in our tests, it missed measured formation enthalpies by 0.06 eV per atom and volumes by 1.6% on average. Its competing phases and elements may have used any of our builds. Put on one zero, their energies agreed within 0.13 meV per atom in nine of ten, but about one magnetic run in fifty ended in another state."}, "notes": ["A learned potential took the relaxation's first steps, and DFT finished it. No distortion of lower symmetry was looked for, except any that an order of spins or orbitals brings, so the crystal may be unstable against one.", "The values with spin–orbit coupling rest on a further run, with no atom moved. All the others leave it out.", "The hull is built from a list of measured and predicted phases of these elements, in the same method. Most of those were relaxed by a learned potential and then loosely by DFT, which in a few left the potential's cell as it was.", "In our tests the cohesive energies of 22 transition metals missed by 0.4 eV per atom on average, and a compound carries its elements' errors in proportion.", "The states at the Fermi level are averaged over about 0.1 eV.", "Our list of phases has no other structure of this formula, so none was compared.", "r²SCAN puts grey tin, the reference for Sn, about 0.1 eV per atom too far below white tin, the metal (against the real difference in Mehl et al., arXiv:2010.07168). So a metal's formation energy can be about 0.1 eV too high for each Sn atom, as our fit to measured intermetallics also finds, with a wide scatter. That changes its energy above the hull only where elemental Sn is a competing phase."], "structure": {"origin_choice": 2, "cell": {"a": 4.234, "c": 10.281}, "sites": [["La", "2c", 0.25, 0.25, 0.2163], ["Ni", "2a", 0.75, 0.25, 0], ["Rh", "2c", 0.25, 0.25, 0.662], ["Sn", "2b", 0.75, 0.25, 0.5], ["P", "2c", 0.25, 0.25, 0.8902]], "relaxed_in": "r²SCAN", "before_relaxation": {"source": "a calculated one from the Open Quantum Materials Database", "space_group": "P4/nmm", "origin_choice": 2, "cell": {"a": 4.244, "c": 10.364}, "sites": [["La", "2c", 0.25, 0.25, 0.2154], ["Ni", "2a", 0.75, 0.25, 0], ["Rh", "2c", 0.25, 0.25, 0.6644], ["Sn", "2b", 0.75, 0.25, 0.5], ["P", "2c", 0.25, 0.25, 0.8906]]}}, "values": {"formation_energy_eV_per_atom": -0.925, "energy_above_hull_meV_per_atom": 45, "cohesive_energy_eV_per_atom": 5.06, "band_gap_eV": 0.0, "states_at_fermi_level_per_eV_per_atom": 0.59, "unenhanced_sommerfeld_coefficient_mJ_per_K2_per_mol_of_atoms": 1.4, "density_g_per_cm3": 8.11, "volume_Å3_per_atom": 18.43, "magnetic_order": "none", "formation_energy_with_spin_orbit_eV_per_atom": -0.923, "band_gap_with_spin_orbit_eV": 0.0, "states_at_fermi_level_with_spin_orbit_per_eV_per_atom": 0.59, "dimensions_of_bonding": 3, "is_polar": false, "nearest_neighbours_Å": {"Rh–P": 2.35, "Ni–P": 2.4, "Rh–Sn": 2.69, "La–Ni": 3.07}, "neighbours": {"La": "4 Ni at 3.07 Å, 5 P (4 at 3.19 and 1 at 3.35 Å), 4 Rh at 3.24 Å and 4 Sn at 3.60 Å", "Ni": "4 P at 2.40 Å, 4 Ni at 2.99 Å and 4 La at 3.07 Å [NiP₄ tetrahedron, angles 103 to 124°]", "Rh": "1 P at 2.35 Å, 4 Sn at 2.69 Å and 4 La at 3.24 Å", "Sn": "4 Rh at 2.69 Å, 4 Sn at 2.99 Å and 4 La at 3.60 Å [distorted cuboctahedron]", "P": "1 Rh at 2.35 Å, 4 Ni at 2.40 Å and 5 La (4 at 3.19 and 1 at 3.35 Å)"}, "lowest_mixture_of_other_formulas": [{"formula": "LaNiP", "space_group": "P6_3/mmc", "share_of_atoms": 0.335, "formation_energy_eV_per_atom": -1.277}, {"formula": "LaRh4Sn6", "space_group": "I-42m", "share_of_atoms": 0.275, "formation_energy_eV_per_atom": -0.633, "structure_is_from": "OQMD"}, {"formula": "LaNi5P3", "space_group": "Cmcm", "share_of_atoms": 0.159, "formation_energy_eV_per_atom": -0.864, "structure_is_from": "the Materials Project"}, {"formula": "LaRh2Sn2", "space_group": "P4/nmm", "share_of_atoms": 0.125, "formation_energy_eV_per_atom": -0.813, "structure_is_from": "OQMD"}, {"formula": "La7Rh17P12", "space_group": "C2/m", "share_of_atoms": 0.106, "formation_energy_eV_per_atom": -1.214, "structure_is_by_analogy": true}], "energy_above_that_mixture_meV_per_atom": 45}, "notes_on_the_results": {"notes": ["Through its 5 P, La shares faces with 4 Ni, edges with 8 La, and corners with 4 La (La–P–La 140°) and 8 Ni. Through its 4 P, Ni shares faces with 4 La, edges with 4 Ni, and corners with 8 La and 4 Ni (Ni–P–Ni 124°). That count leaves out Rh and Sn.", "The formation energy is relative to double hcp La, ferromagnetic fcc Ni, fcc Rh, grey Sn and black P (measured enthalpies usually start from red P or else from white P, which lies higher).", "No lower state came from starting with parallel or opposed spins."]}, "run_times": {"relaxation_and_ground_state": ["The learned potential PET-OMat, first guess at the structure, which DFT may not use (10 atoms): 13 s on 4 vCPUs (AMD EPYC).", "r²SCAN single point, 9 runs (10 atoms): from 7 s (200 k-points, light settings) to 28 s (196 k-points, spin-polarised, light settings) on 4 vCPUs (Intel Xeon), summing to 2.5 min.", "r²SCAN single point, 3 runs (20 atoms, spin-polarised, light settings): from 17 s (98 k-points) to 29 s (108 k-points) on 16 vCPUs, summing to 69 s.", "r²SCAN relaxation (10 atoms, 196 k-points, 5 steps): 32 s on 4 vCPUs (Intel Xeon).", "r²SCAN relaxation (10 atoms, 486 k-points, 4 steps): 6 s on 16 vCPUs (AMD EPYC).", "r²SCAN single point with band energies (10 atoms, 256 k-points, bands at 126 k-points): 8 s on 16 vCPUs (Intel Xeon).", "r²SCAN single point with density of states (10 atoms, 147 k-points, 1,176-point k-mesh for the density of states): 27 s on 4 vCPUs (Intel Xeon).", "r²SCAN+SOC single point with density of states (10 atoms, 147 k-points, 1,176-point k-mesh for the density of states): 28 s on 16 vCPUs (Intel Xeon).", "Together these used 44 vCPU-minutes."]}}